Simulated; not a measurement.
{"formula": "Sc3Co2Ge3", "space_group": "Cmcm", "property": "plasma frequency and Fermi velocity", "method": {"name": "r²SCAN", "program": "The DFT code and BoltzTraP2 26.3.1", "known_error": "In our tests on 28 metals, its plasma frequencies missed the measured ones by 13% in the median and were mostly too high, most of all in the magnets Fe and FeSn, at 1.7 and 2.6 times the measured."}, "notes": ["BoltzTraP2 interpolated the bands from 480 irreducible k-points. The sums over the Fermi surface are at 300 K, without spin–orbit coupling. The plasma frequency is Drude's, unscreened. All electrons are taken to have one mean free path λ, which isn't calculated. Correlations that make electrons heavier are left out.", "These are the figures of the magnetic order that is given, and can change much with that order.", "The remaining notes are on the crystal's structure and ground state.", "r²SCAN puts the magnetic metals Cr, Fe and Co too low in energy beside many of their compounds, so one that has been made can seem unstable, most of all where that element is among its competing phases.", "r²SCAN can give a metal moments that are too large, or that the real one lacks, and can choose the wrong order."], "values": {"plasma_frequency_eV": 1.87, "rms_fermi_velocity_1e5_m_per_s": 2.49, "resistivity_times_mean_free_path_1e-16_ohm_m2": 36.4, "lowest_plasma_frequency_eV": 1.03, "highest_plasma_frequency_eV": 2.84, "resistivity_times_mean_free_path_along_best_axis_1e-16_ohm_m2": 16.5, "resistivity_times_mean_free_path_along_worst_axis_1e-16_ohm_m2": 108}, "structure": {"cell": {"a": 4.029, "b": 9.962, "c": 13.129}, "sites": [["Sc", "4c", 0, 0.1429, 0.25], ["Sc", "8f", 0, 0.4179, 0.1108], ["Co", "8f", 0, 0.2873, 0.5874], ["Ge", "4c", 0, 0.8413, 0.25], ["Ge", "8f", 0, 0.116, 0.0429]], "relaxed_in": "r²SCAN", "starting_structure": "a measured one from the Crystallography Open Database"}, "ground_state": {"method": "r²SCAN", "program": "dft", "energy_above_hull_meV_per_atom": 12, "magnetic_order": "antiferromagnetic"}, "notes_on_the_results": {"notes": ["The plasma frequency is 2.84 eV along a, 1.18 along c and 1.03 along b, with a root mean square of 1.87. On their own k-mesh, these sums have 0.36 states per eV and atom at the Fermi level.", "The resistivity times λ is 16.5 × 10⁻¹⁶ Ω m² along a, 79.7 along c and 108 along b, with a harmonic mean of 36.4."]}, "run_times": {"this_property": ["r²SCAN single point with band energies, 11 runs (32 atoms, 192 k-points, spin-polarised): from 72 s (bands at 36 k-points) to 4.7 min (bands at 240 k-points) on 16 vCPUs (AMD EPYC), summing to 34 min.", "BoltzTraP2, band interpolation and Boltzmann transport, 4 runs (32 atoms, 30 bands): from 3 s (36 irreducible k-points) to 7 s (480 irreducible k-points) on 4 vCPUs (AMD EPYC), summing to 16 s.", "Together these used 9.1 vCPU-hours."]}}